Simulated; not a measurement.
{"formula": "Cs2Co(SO4)2·6H2O", "space_group": "P2_1/c", "property": "orbital make-up of the electronic states", "method": {"name": "r²SCAN+U (U = 2.3 eV on Co), with Löwdin's projections of the states", "program": "our DFT code", "known_error": "In our tests on eleven compounds of Cr to Ni, VASP's U, which acts on other orbitals than our DFT code's, gave the d states 1 to 9 points more of the valence edge, in one made the lowest empty state another band's, and moved the d states' centre up by up to 0.4 eV and the anion's p down by up to 0.6 in the five where those were compared, while another choice of orbitals often changes a share by 10 to 60% of itself."}, "notes": ["Our DFT code projects the states on free atoms' orbitals, made orthogonal by Löwdin's method, and our own script averages over energy, so counts and shares are approximate.", "A shell's centre is the mean energy of the middle 80% of its filled states, over all its element's atoms, and its marks are the means around their 10% and 90% points. Its count includes its share of the bonds, so a formally empty shell has one too.", "What a shell has below the lowest energy that is counted, as in the 2s bands of N, O and F, is left out, so its count can be short.", "Energies are from the valence-band top, and states are counted down to −12 eV, or −17 for Cs 5p. A shell may have gaps between its marks, so its centre is a mean and needn't be a level. Weight in a distant band can pull a mark far out, and the centre too.", "The U lowers the filled states of the shell that it acts on and raises the empty ones, so these figures depend on its size.", "The shares of the highest filled and the lowest empty state are means over any states that are degenerate with them. Those within 0.3 eV can differ, since a flatter band nearby can outweigh that state.", "The rest of the states lies in shells that aren't named, such as most elements' outer s, or in no orbital, as between the atoms. Most metals' empty p shells aren't projected on, so their neighbours' counts and shares take in part of that weight.", "The empty d shell of Cs isn't projected on, so the other atoms' shares take in part of that weight.", "These states are calculated without spin–orbit coupling, which would split Cs 5p.", "The remaining notes are on the crystal's structure and ground state.", "In our tests on oxides, the gap in r²SCAN with a U missed measured ones by 0.5 eV on average, and was about as often too wide as too narrow.", "r²SCAN+U can choose the wrong magnetic order, or give one to a crystal that really has none."], "caution": "The crystal's structure or ground state is in some doubt; see the notes after the results.", "structure": {"cell": {"a": 6.371, "b": 12.794, "c": 9.305, "beta": 106.88}, "sites": [["Cs", "4e", 0.3519, 0.1464, 0.6321], ["Co", "2a", 0, 0, 0], ["H", "4e", 0.0248, 0.6835, 0.6523], ["H", "4e", 0.0779, 0.5962, 0.7759], ["H", "4e", 0.0844, 0.1285, 0.2385], ["H", "4e", 0.3118, 0.6406, 0.5214], ["H", "4e", 0.3155, 0.0972, 0.2151], ["H", "4e", 0.3335, 0.5628, 0.399], ["S", "4e", 0.2611, 0.6444, 0.1018], ["O", "4e", 0.0023, 0.1097, 0.8297], ["O", "4e", 0.0613, 0.6817, 0.1387], ["O", "4e", 0.16, 0.1112, 0.1638], ["O", "4e", 0.1999, 0.5779, 0.9663], ["O", "4e", 0.2949, 0.5663, 0.4935], ["O", "4e", 0.3906, 0.7355, 0.0782], ["O", "4e", 0.3985, 0.5819, 0.2299]], "relaxed_in": "r²SCAN+U (U = 2.3 eV on Co)", "starting_structure": "a calculated one from the Materials Project"}, "values": {"filled_shells": {"Cs 5p": {"electrons_per_atom": 6.0, "centre_eV": -6.35, "lower_mark_eV": -6.7, "upper_mark_eV": -5.3}, "Co 3d": {"electrons_per_atom": 7.2, "centre_eV": -1.93, "lower_mark_eV": -5.0, "upper_mark_eV": -0.1}, "H 1s": {"electrons_per_atom": 0.4, "centre_eV": -7.56, "lower_mark_eV": -8.8, "upper_mark_eV": -4.8}, "S 3p": {"electrons_per_atom": 1.2, "centre_eV": -6.2, "lower_mark_eV": -7.6, "upper_mark_eV": -4.3}, "O 2p": {"electrons_per_atom": 5.0, "centre_eV": -3.63, "lower_mark_eV": -7.6, "upper_mark_eV": -0.8}}, "shares_within_0.3_eV_of_the_valence_band_top_percent": {"Co 3d": 87, "O 2p": 11, "the rest": 1}, "shares_within_0.3_eV_of_the_conduction_band_bottom_percent": {"Co 3d": 97, "O 2p": 2, "H 1s": 1, "the rest": 1}, "shares_of_the_highest_filled_state_percent": {"Co 3d": 85, "O 2p": 14, "the rest": 1}, "shares_of_the_lowest_empty_state_percent": {"Co 3d": 96, "O 2p": 2, "H 1s": 1, "the rest": 1}, "other_spins_edge_below_the_valence_band_top_eV": 0.35, "other_spins_edge_above_the_conduction_band_bottom_eV": 1.01, "top_and_bottom_have_opposite_spins": false}, "ground_state": {"method": "r²SCAN+U", "program": "our DFT code", "energy_above_hull_meV_per_atom": 0, "magnetic_order": "ferromagnetic", "kind_of_order_is_decided_in_this_method": false}, "notes_on_the_results": {"notes": ["The highest energy at which Cs 5p holds most of the states is −6.25 eV, with no empty range between that and the next filled states.", "The remaining notes are on the crystal's structure and ground state.", "The magnetic order is undecided, since the lowest states are too close to rank with confidence.", "The electrons with a U may settle in several states, and this is the lowest that a search found in this cell."]}, "run_times": {"this_property": ["Our DFT code, r²SCAN+U single point with density of states (62 atoms, 36 k-points, 315-point k-mesh for the density of states, spin-polarised): 6.1 min on 16 vCPUs (AMD EPYC)."]}}